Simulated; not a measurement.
{"formula": "MnCo4Ge6", "space_group": "I-42m", "property": "plasma frequency and Fermi velocity", "method": {"name": "r²SCAN", "program": "The DFT code and BoltzTraP2 26.3.1", "known_error": "In our tests on 28 metals, its plasma frequencies missed the measured ones by 13% in the median and were mostly too high, most of all in the magnets Fe and FeSn, at 1.7 and 2.6 times the measured."}, "notes": ["BoltzTraP2 interpolated the bands from 126 irreducible k-points. The sums over the Fermi surface are at 300 K, without spin–orbit coupling. The plasma frequency is Drude's, unscreened. All electrons are taken to have one mean free path λ, which isn't calculated. Correlations that make electrons heavier are left out.", "These are the figures of the magnetic order that is given, and can change much with that order.", "The remaining notes are on the crystal's structure and ground state.", "r²SCAN puts the magnetic metals Cr, Fe and Co too low in energy beside many of their compounds, so one that has been made can seem unstable, most of all where that element is among its competing phases.", "r²SCAN can give a metal moments that are too large, or that the real one lacks, and can choose the wrong order."], "caution": "The crystal's structure or ground state is in some doubt; see the notes after the results.", "structure": {"cell": {"a": 6.077, "c": 8.584}, "sites": [["Mn", "2a", 0, 0, 0], ["Co", "8i", 0.1829, 0.1829, 0.4226], ["Ge", "4c", 0, 0.5, 0], ["Ge", "8i", 0.1628, 0.1628, 0.7082]], "relaxed_in": "r²SCAN", "starting_structure": "a calculated one from the Alexandria database"}, "values": {"plasma_frequency_eV": 2.8, "rms_fermi_velocity_1e5_m_per_s": 3.92, "resistivity_times_mean_free_path_1e-16_ohm_m2": 26.2, "lowest_plasma_frequency_eV": 2.04, "highest_plasma_frequency_eV": 3.11, "resistivity_times_mean_free_path_along_best_axis_1e-16_ohm_m2": 21.8, "resistivity_times_mean_free_path_along_worst_axis_1e-16_ohm_m2": 43.9, "spin_polarisation_of_current_percent": 4}, "ground_state": {"method": "r²SCAN", "program": "dft", "energy_above_hull_meV_per_atom": 66, "magnetic_order": "ferromagnetic", "kind_of_order_is_decided_in_this_method": false}, "notes_on_the_results": {"notes": ["The plasma frequency is 3.11 eV in the ab plane and 2.04 along c, with a root mean square of 2.80.", "The resistivity times λ is 21.8 × 10⁻¹⁶ Ω m² in the ab plane and 43.9 along c, with a harmonic mean of 26.2.", "The mean plasma frequency is 2.02 eV for the majority spin and 1.94 eV for the minority spin, which add in squares. In these sums the two spins have 0.14 and 0.14 states per eV and atom, with root-mean-square velocities of 3.97 and 3.87 × 10⁵ m/s. With one relaxation time, the current's spin polarisation is 4%, in favour of the majority spin.", "The remaining notes are on the crystal's structure and ground state.", "The magnetic order is undecided, since the lowest states are too close to rank with confidence."]}, "run_times": {"this_property": ["r²SCAN single point with band energies, 3 runs (11 atoms, 8×8×8 k-mesh, spin-polarised): from 64 s (bands at 126 k-points) to 4.7 min (bands at 320 k-points) on 4 vCPUs, summing to 7.7 min.", "BoltzTraP2, band interpolation and Boltzmann transport, 2 runs (11 atoms, 9 bands): 4 s (59 irreducible k-points) and 6 s (126 irreducible k-points) on 4 vCPUs (AMD EPYC).", "Together these used 31 vCPU-minutes."]}}